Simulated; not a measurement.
{"series": "Core levels after adsorption of SiHMe3 on bare silicides and aluminides", "what_changes": "the compound", "about": "These values are gathered from the members' own records, and the series may have further members that aren't given here. A pair of members is compared in the methods that have both. The methods disagree on it if two put it in opposite orders, each by more than any stated margin, and it's otherwise too close to tell if one is within that margin. Signs are counted likewise. A percentage is null where the mean size is within the margin. Agreement between methods doesn't show that they're right.", "quantities": [{"quantity": "Si 2p3/2 binding energy from the Fermi level, in eV", "methods_and_checks": ["Plane-wave PAW DFT in VASP 6.6.1, as the difference of total energies with and without a core hole, corrected on a surface for the hole's periodic images. Each functional takes the same structure, which r²SCAN+rVV10 in our DFT code relaxed, mostly from a learned potential's proposal. Each element's binding energies are tied to one measured line, so the functionals' agreement on their size shows little, and it's their changes between members that test them. The runs have a frozen core, and on our test molecules r²SCAN's 2p shifts of Al, Si, P and S were on average 6 to 7% larger than all-electron PySCF's, by up to 0.6 eV, and some metals' were off by as large a share or more. A small shift whose initial- and final-state parts nearly cancel can be off by a larger one. A member with unlike atoms of an element gives the sort that its note names. Unless the quantity names an element, that atom can be of another element from one member to the next, as the one that binds comes first. Outside metals each face has its own zero, its vacuum level, so a change of binding energy between faces includes that of their potentials, and spectra wouldn't show it as it stands. Members can differ in their site and coverage, and their own records have the known errors."], "members": [{"member": "bare C54-TiSi₂(001)", "note": "2p3/2 of Si in SiHMe3, bonded to H and 3 C; its sort is unchecked against measurements", "r²SCAN": 101.31, "RPBE": 101.27, "PBEsol": 101.2}, {"member": "bare NiSi(010), in the setting Pnma, whose b is the shortest axis", "note": "2p3/2 of Si in SiHMe3, bonded to H and 3 C; its sort is unchecked against measurements", "r²SCAN": 100.44, "RPBE": 100.44, "PBEsol": 100.41}, {"member": "bare NiAl(110)", "note": "2p3/2 of Si in SiHMe3, bonded to H and 3 C; its sort is unchecked against measurements", "r²SCAN": 100.18, "RPBE": 100.19, "PBEsol": 100.17}], "agreement": {"margin": 0.1, "all methods": {"on_each_member's_sign": {"agree": 3, "disagree": 0}, "on_each_pair's_order": {"agree": 3, "disagree": 0}}, "RPBE against r²SCAN": {"on_each_member's_sign": {"agree": 3, "disagree": 0}, "on_each_pair's_order": {"agree": 3, "disagree": 0}, "mean_difference": -0.01, "mean_absolute_difference_as_percent_of_the_mean_size": 0.0, "mean_absolute_difference_in_changes_between_members_as_percent_of_their_mean_size": 4.4}, "PBEsol against r²SCAN": {"on_each_member's_sign": {"agree": 3, "disagree": 0}, "on_each_pair's_order": {"agree": 3, "disagree": 0}, "mean_difference": -0.05, "mean_absolute_difference_as_percent_of_the_mean_size": 0.0, "mean_absolute_difference_in_changes_between_members_as_percent_of_their_mean_size": 8.8}}}, {"quantity": "shift from free SiHMe3's Si bonded to H and 3 C, in eV", "methods_and_checks": ["Plane-wave PAW DFT in VASP 6.6.1, as the difference of total energies with and without a core hole, corrected on a surface for the hole's periodic images. Each functional takes the same structure, which r²SCAN+rVV10 in our DFT code relaxed, mostly from a learned potential's proposal. Each element's binding energies are tied to one measured line, so the functionals' agreement on their size shows little, and it's their changes between members that test them. The runs have a frozen core, and on our test molecules r²SCAN's 2p shifts of Al, Si, P and S were on average 6 to 7% larger than all-electron PySCF's, by up to 0.6 eV, and some metals' were off by as large a share or more. A small shift whose initial- and final-state parts nearly cancel can be off by a larger one. A member with unlike atoms of an element gives the sort that its note names. Unless the quantity names an element, that atom can be of another element from one member to the next, as the one that binds comes first. Outside metals each face has its own zero, its vacuum level, so a change of binding energy between faces includes that of their potentials, and spectra wouldn't show it as it stands. Members can differ in their site and coverage, and their own records have the known errors."], "members": [{"member": "bare C54-TiSi₂(001)", "note": "2p3/2 of Si in SiHMe3, bonded to H and 3 C; counted from free SiHMe3's Si bonded to H and 3 C; its sort is unchecked against measurements", "r²SCAN": -0.9, "RPBE": -1.0, "PBEsol": -0.95}, {"member": "bare NiSi(010), in the setting Pnma, whose b is the shortest axis", "note": "2p3/2 of Si in SiHMe3, bonded to H and 3 C; counted from free SiHMe3's Si bonded to H and 3 C; its sort is unchecked against measurements", "r²SCAN": -0.81, "RPBE": -0.94, "PBEsol": -0.86}, {"member": "bare NiAl(110)", "note": "2p3/2 of Si in SiHMe3, bonded to H and 3 C; counted from free SiHMe3's Si bonded to H and 3 C; its sort is unchecked against measurements", "r²SCAN": -0.96, "RPBE": -1.12, "PBEsol": -1.01}], "agreement": {"margin": 0.1, "all methods": {"on_each_member's_sign": {"agree": 3, "disagree": 0}, "on_each_pair's_order": {"agree": 1, "disagree": 0, "too_close_to_tell": 2}}, "RPBE against r²SCAN": {"on_each_member's_sign": {"agree": 3, "disagree": 0}, "on_each_pair's_order": {"agree": 1, "disagree": 0, "too_close_to_tell": 2}, "mean_difference": -0.13, "mean_absolute_difference_as_percent_of_the_mean_size": 14.6, "mean_absolute_difference_in_changes_between_members_as_percent_of_their_mean_size": null}, "PBEsol against r²SCAN": {"on_each_member's_sign": {"agree": 3, "disagree": 0}, "on_each_pair's_order": {"agree": 1, "disagree": 0, "too_close_to_tell": 2}, "mean_difference": -0.05, "mean_absolute_difference_as_percent_of_the_mean_size": 5.6, "mean_absolute_difference_in_changes_between_members_as_percent_of_their_mean_size": null}}}, {"quantity": "C 1s binding energy from the Fermi level, in eV", "methods_and_checks": ["Plane-wave PAW DFT in VASP 6.6.1, as the difference of total energies with and without a core hole, corrected on a surface for the hole's periodic images. Each functional takes the same structure, which r²SCAN+rVV10 in our DFT code relaxed, mostly from a learned potential's proposal. Each element's binding energies are tied to one measured line, so the functionals' agreement on their size shows little, and it's their changes between members that test them. The runs have a frozen core, and on our test molecules r²SCAN's 2p shifts of Al, Si, P and S were on average 6 to 7% larger than all-electron PySCF's, by up to 0.6 eV, and some metals' were off by as large a share or more. A small shift whose initial- and final-state parts nearly cancel can be off by a larger one. A member with unlike atoms of an element gives the sort that its note names. Unless the quantity names an element, that atom can be of another element from one member to the next, as the one that binds comes first. Outside metals each face has its own zero, its vacuum level, so a change of binding energy between faces includes that of their potentials, and spectra wouldn't show it as it stands. Members can differ in their site and coverage, and their own records have the known errors."], "members": [{"member": "bare C54-TiSi₂(001)", "note": "1s of C in SiHMe3, bonded to 3 H and Si; its own record has a doubt; its sort is unchecked against measurements. With a hole in every cell the work function is under 2 eV, so the species probably draws too many electrons.", "r²SCAN": 285.03, "RPBE": 285.04, "PBEsol": 284.97}, {"member": "bare NiSi(010), in the setting Pnma, whose b is the shortest axis", "note": "1s of C in SiHMe3, bonded to 3 H and Si; its own record has a doubt; its sort is unchecked against measurements. With a hole in every cell the work function is under 2 eV, so the species probably draws too many electrons.", "r²SCAN": 284.48, "RPBE": 284.57, "PBEsol": 284.5}, {"member": "bare NiAl(110)", "note": "1s of C in SiHMe3, bonded to 3 H and Si; its own record has a doubt; its sort is unchecked against measurements. With a hole in every cell the work function is under 2 eV, so the species probably draws too many electrons.", "r²SCAN": 284.44, "RPBE": 284.51, "PBEsol": 284.45}], "agreement": {"margin": 0.1, "all methods": {"on_each_member's_sign": {"agree": 3, "disagree": 0}, "on_each_pair's_order": {"agree": 2, "disagree": 0, "too_close_to_tell": 1}}, "RPBE against r²SCAN": {"on_each_member's_sign": {"agree": 3, "disagree": 0}, "on_each_pair's_order": {"agree": 2, "disagree": 0, "too_close_to_tell": 1}, "mean_difference": 0.0567, "mean_absolute_difference_as_percent_of_the_mean_size": 0.0, "mean_absolute_difference_in_changes_between_members_as_percent_of_their_mean_size": 13.6}, "PBEsol against r²SCAN": {"on_each_member's_sign": {"agree": 3, "disagree": 0}, "on_each_pair's_order": {"agree": 2, "disagree": 0, "too_close_to_tell": 1}, "mean_difference": -0.01, "mean_absolute_difference_as_percent_of_the_mean_size": 0.0, "mean_absolute_difference_in_changes_between_members_as_percent_of_their_mean_size": 13.6}}}, {"quantity": "shift from free SiHMe3's C bonded to 3 H and Si, in eV", "methods_and_checks": ["Plane-wave PAW DFT in VASP 6.6.1, as the difference of total energies with and without a core hole, corrected on a surface for the hole's periodic images. Each functional takes the same structure, which r²SCAN+rVV10 in our DFT code relaxed, mostly from a learned potential's proposal. Each element's binding energies are tied to one measured line, so the functionals' agreement on their size shows little, and it's their changes between members that test them. The runs have a frozen core, and on our test molecules r²SCAN's 2p shifts of Al, Si, P and S were on average 6 to 7% larger than all-electron PySCF's, by up to 0.6 eV, and some metals' were off by as large a share or more. A small shift whose initial- and final-state parts nearly cancel can be off by a larger one. A member with unlike atoms of an element gives the sort that its note names. Unless the quantity names an element, that atom can be of another element from one member to the next, as the one that binds comes first. Outside metals each face has its own zero, its vacuum level, so a change of binding energy between faces includes that of their potentials, and spectra wouldn't show it as it stands. Members can differ in their site and coverage, and their own records have the known errors."], "members": [{"member": "bare C54-TiSi₂(001)", "note": "1s of C in SiHMe3, bonded to 3 H and Si; counted from free SiHMe3's C bonded to 3 H and Si; its own record has a doubt; its sort is unchecked against measurements. With a hole in every cell the work function is under 2 eV, so the species probably draws too many electrons.", "r²SCAN": -1.13, "RPBE": -1.21, "PBEsol": -1.17}, {"member": "bare NiSi(010), in the setting Pnma, whose b is the shortest axis", "note": "1s of C in SiHMe3, bonded to 3 H and Si; counted from free SiHMe3's C bonded to 3 H and Si; its own record has a doubt; its sort is unchecked against measurements. With a hole in every cell the work function is under 2 eV, so the species probably draws too many electrons.", "r²SCAN": -0.72, "RPBE": -0.8, "PBEsol": -0.76}, {"member": "bare NiAl(110)", "note": "1s of C in SiHMe3, bonded to 3 H and Si; counted from free SiHMe3's C bonded to 3 H and Si; its own record has a doubt; its sort is unchecked against measurements. With a hole in every cell the work function is under 2 eV, so the species probably draws too many electrons.", "r²SCAN": -0.65, "RPBE": -0.78, "PBEsol": -0.73}], "agreement": {"margin": 0.1, "all methods": {"on_each_member's_sign": {"agree": 3, "disagree": 0}, "on_each_pair's_order": {"agree": 2, "disagree": 0, "too_close_to_tell": 1}}, "RPBE against r²SCAN": {"on_each_member's_sign": {"agree": 3, "disagree": 0}, "on_each_pair's_order": {"agree": 2, "disagree": 0, "too_close_to_tell": 1}, "mean_difference": -0.0967, "mean_absolute_difference_as_percent_of_the_mean_size": 11.6, "mean_absolute_difference_in_changes_between_members_as_percent_of_their_mean_size": 10.4}, "PBEsol against r²SCAN": {"on_each_member's_sign": {"agree": 3, "disagree": 0}, "on_each_pair's_order": {"agree": 2, "disagree": 0, "too_close_to_tell": 1}, "mean_difference": -0.0533, "mean_absolute_difference_as_percent_of_the_mean_size": 6.4, "mean_absolute_difference_in_changes_between_members_as_percent_of_their_mean_size": 8.3}}}, {"quantity": "shift from the substrate's own line, of a surface atom that the species has changed, in eV", "methods_and_checks": ["Plane-wave PAW DFT in VASP 6.6.1, as the difference of total energies with and without a core hole, corrected on a surface for the hole's periodic images. Each functional takes the same structure, which r²SCAN+rVV10 in our DFT code relaxed, mostly from a learned potential's proposal. Each element's binding energies are tied to one measured line, so the functionals' agreement on their size shows little, and it's their changes between members that test them. The runs have a frozen core, and on our test molecules r²SCAN's 2p shifts of Al, Si, P and S were on average 6 to 7% larger than all-electron PySCF's, by up to 0.6 eV, and some metals' were off by as large a share or more. A small shift whose initial- and final-state parts nearly cancel can be off by a larger one. A member with unlike atoms of an element gives the sort that its note names. Unless the quantity names an element, that atom can be of another element from one member to the next, as the one that binds comes first. Outside metals each face has its own zero, its vacuum level, so a change of binding energy between faces includes that of their potentials, and spectra wouldn't show it as it stands. Members can differ in their site and coverage, and their own records have the known errors."], "members": [{"member": "bare C54-TiSi₂(001)", "note": "2p3/2 of surface Ti bonded to H and 8 Si; its sort is unchecked against measurements", "r²SCAN": 0.43, "RPBE": 0.4, "PBEsol": 0.4}, {"member": "bare NiSi(010), in the setting Pnma, whose b is the shortest axis", "note": "2p3/2 of surface Ni bonded to H and 4 Si; its sort is unchecked against measurements", "r²SCAN": -0.66, "RPBE": -0.64, "PBEsol": -0.62}, {"member": "bare NiAl(110)", "note": "2p3/2 of surface Ni bonded to H, 6 Al and 4 Ni; its sort is unchecked against measurements", "r²SCAN": -0.19, "RPBE": -0.21, "PBEsol": -0.2}], "agreement": {"margin": 0.1, "all methods": {"on_each_member's_sign": {"agree": 3, "disagree": 0}, "on_each_pair's_order": {"agree": 3, "disagree": 0}}, "RPBE against r²SCAN": {"on_each_member's_sign": {"agree": 3, "disagree": 0}, "on_each_pair's_order": {"agree": 3, "disagree": 0}, "mean_difference": -0.01, "mean_absolute_difference_as_percent_of_the_mean_size": 5.5, "mean_absolute_difference_in_changes_between_members_as_percent_of_their_mean_size": 4.6}, "PBEsol against r²SCAN": {"on_each_member's_sign": {"agree": 3, "disagree": 0}, "on_each_pair's_order": {"agree": 3, "disagree": 0}, "mean_difference": 0.0, "mean_absolute_difference_as_percent_of_the_mean_size": 6.2, "mean_absolute_difference_in_changes_between_members_as_percent_of_their_mean_size": 6.4}}}]}